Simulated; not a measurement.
{"conductor": "CoSi2 (fluorite)", "space_group": "Fm-3m (225)", "shape": "a free-standing (111) film with both faces ending in Si that, as cut, lies 0.77 Å above the next layer, of Co", "atoms_in_the_bare_cut's_repeat": "Co6Si12", "cover_on_the_upper_face": "H", "nominal_thickness_nm_at_r²SCAN's_lattice": 1.84, "series": ["The (111) films of CoSi2 (fluorite) with both faces ending in Si that, as cut, lies 0.77 Å above the next layer, of Co, with H on the upper face", "Covers on the 1.84 nm (111) film of CoSi2 (fluorite) with both faces ending in Si that, as cut, lies 0.77 Å above the next layer, of Co"], "about": "The ballistic conductance counts the channels that are open along the current, with the atoms at rest. It's the most that this perfect periodic structure could pass, with ideal contacts, and isn't a resistivity: a real line conducts far less once it's longer than a mean free path, and roughness can scatter its surface's states most.", "method": "Plane-wave PAW DFT in VASP, in r²SCAN, PBEsol and RPBE, at 450 eV, with the datasets H, Si and Co, about 13 Å of vacuum and no dipole correction. The structure is r²SCAN's, and in PBEsol and RPBE it's scaled evenly to that method's own bulk volume, without being relaxed again. The self-consistent run, which gives the work function, has a Gaussian smearing of 0.06 eV, and k-points that span 60 Å or more. In its fixed potential we took the bands and their slopes at 1063 k-points in r²SCAN, on a mesh that is 2 times as fine near the Fermi level. Our own script then continued each level linearly across its cell of that mesh, found the chemical potential at 300 K, and averaged the number of open channels over the electrons' energies. The bulk's values are calculated likewise, along the same direction. The nominal thickness is that of a layer that holds the conductor's atoms at the bulk's mean volume for an atom. The adsorption energy is over the bare film and half of a molecule of H2, at 0 K and with no zero-point energy, so a negative one binds. 1 fΩ m² is 10⁻¹⁵ Ω m², and one quantum is 77.5 µS.", "structure_found_by": "It's a flat cut through the crystal. It keeps r²SCAN's bulk lattice along its plane, in the shortest repeat. PBEsol relaxed all its atoms, both as cut and from a shaken start with no symmetry. The shaken one ended no lower, to within 7 meV, so r²SCAN then relaxed the other. Longer repeats and other packings weren't searched, so it needn't be the lowest form, and a real film might reconstruct or break up. One H atom in each repeat was then set on the upper face at 6 places in turn, and the whole film was shaken and relaxed in PBEsol. Those ended up to 0.35 eV apart, and r²SCAN relaxed the lowest, in any symmetry that it nearly had and that cost it no energy. Other coverages, other orders and starts beneath the face weren't tried. The cover has one atom in each repeat of the bare film, or 8.2 per nm². It's perfectly ordered, so it changes the bands but scatters nothing. Its atoms lie 3.8 Å apart, in rows that are 3.3 Å apart and run at 60° to [10-1] and 30° to [1-21]. r²SCAN's relaxation has 0.1 eV of smearing, and k-points that span 40 Å or more. With those it also tried a start with parallel moments and one with mixed signs. No moment of 0.1 μB stayed that lowers the cell by 3 meV, so the final runs start with no spin.", "tests": "Our sums gave free electrons' exact conductance within 1% in one, two and three dimensions, but they can miscount at a node or a small gap, usually upwards, unless the mesh there is very fine. Several metals' bulk conductances are within about 1% of those that a second code, our DFT code, gave by another method, and CoSi's and CuAl2's within 3%. A finer mesh moved most tested bulks' by at most about 1%. In seven films, of Cu, Ru, Mo, NiAl, MoP, CoSi and NbAs, a cutoff of 600 eV, 5 Å more vacuum, denser k-points or a finer mesh for the bands moved r²SCAN's conductance by at most 1.1%, its excess energy by 0.4% and its work function by 0.03 eV (0.7%). ", "lab_check": "The conductance hasn't been checked against measurements. The work functions missed our check, on 24 clean faces of ten elements, in films of 1.5 nm or more, against Derry, Kern and Worth's recommended values (as arXiv:1902.07811 quotes them). On average r²SCAN's were 0.28 eV (5.9%) off, PBEsol's 0.20 eV (4.2%) and RPBE's 0.41 eV (8.7%), mostly too low, where our mark was 5%. Their changes between faces were 38 to 43% off, against a mark of 35%, though about 89% had the right sign.", "results": {"r²SCAN": {"ballistic_conductance_along": {"[10-1]": {"in_quanta_of_2e2_over_h_per_nm_of_width": 16.2, "per_area_of_the_cross_section_per_fOhm_m2": 0.682, "the_bulk's_per_fOhm_m2": 0.799, "over_the_bulk's": 0.854, "over_the_bare_film's": 0.828, "quanta_with_the_chemical_potential_shifted_by_eV": {"-0.2": 17.0, "-0.1": 16.3, "+0.1": 15.6, "+0.2": 14.6}, "conductivity_over_the_bulk's_if_all_states_had_one_lifetime": 0.669}, "[1-21]": {"in_quanta_of_2e2_over_h_per_nm_of_width": 16.3, "per_area_of_the_cross_section_per_fOhm_m2": 0.685, "the_bulk's_per_fOhm_m2": 0.812, "over_the_bulk's": 0.843, "over_the_bare_film's": 0.843, "quanta_with_the_chemical_potential_shifted_by_eV": {"-0.2": 16.6, "-0.1": 16.1, "+0.1": 15.6, "+0.2": 14.6}, "conductivity_over_the_bulk's_if_all_states_had_one_lifetime": 0.678}}, "density_of_states_at_the_chemical_potential_per_eV_and_atom_of_the_conductor": 0.37, "the_bulk's_density_of_states": 0.32, "mean_of_the_two_faces'_work_functions_eV": 4.74, "adsorption_energy_eV_per_atom": -0.41}, "PBEsol": {"lengths_scaled_by": 0.9999, "ballistic_conductance_along": {"[10-1]": {"in_quanta_of_2e2_over_h_per_nm_of_width": 16.2, "per_area_of_the_cross_section_per_fOhm_m2": 0.682, "the_bulk's_per_fOhm_m2": 0.804, "over_the_bulk's": 0.849, "over_the_bare_film's": 0.835, "quanta_with_the_chemical_potential_shifted_by_eV": {"-0.2": 17.1, "-0.1": 16.2, "+0.1": 15.8, "+0.2": 14.6}, "conductivity_over_the_bulk's_if_all_states_had_one_lifetime": 0.665}, "[1-21]": {"in_quanta_of_2e2_over_h_per_nm_of_width": 16.2, "per_area_of_the_cross_section_per_fOhm_m2": 0.684, "the_bulk's_per_fOhm_m2": 0.819, "over_the_bulk's": 0.835, "over_the_bare_film's": 0.851, "quanta_with_the_chemical_potential_shifted_by_eV": {"-0.2": 16.7, "-0.1": 16.0, "+0.1": 15.9, "+0.2": 14.6}, "conductivity_over_the_bulk's_if_all_states_had_one_lifetime": 0.674}}, "density_of_states_at_the_chemical_potential_per_eV_and_atom_of_the_conductor": 0.391, "the_bulk's_density_of_states": 0.337, "mean_of_the_two_faces'_work_functions_eV": 4.71, "adsorption_energy_eV_per_atom": -0.48}, "RPBE": {"lengths_scaled_by": 1.0134, "ballistic_conductance_along": {"[10-1]": {"in_quanta_of_2e2_over_h_per_nm_of_width": 16.0, "per_area_of_the_cross_section_per_fOhm_m2": 0.663, "the_bulk's_per_fOhm_m2": 0.783, "over_the_bulk's": 0.846, "over_the_bare_film's": 0.83, "quanta_with_the_chemical_potential_shifted_by_eV": {"-0.2": 17.1, "-0.1": 16.0, "+0.1": 15.6, "+0.2": 14.4}, "conductivity_over_the_bulk's_if_all_states_had_one_lifetime": 0.663}, "[1-21]": {"in_quanta_of_2e2_over_h_per_nm_of_width": 16.0, "per_area_of_the_cross_section_per_fOhm_m2": 0.665, "the_bulk's_per_fOhm_m2": 0.798, "over_the_bulk's": 0.833, "over_the_bare_film's": 0.843, "quanta_with_the_chemical_potential_shifted_by_eV": {"-0.2": 16.7, "-0.1": 15.8, "+0.1": 15.6, "+0.2": 14.4}, "conductivity_over_the_bulk's_if_all_states_had_one_lifetime": 0.672}}, "density_of_states_at_the_chemical_potential_per_eV_and_atom_of_the_conductor": 0.404, "the_bulk's_density_of_states": 0.354, "mean_of_the_two_faces'_work_functions_eV": 4.6, "adsorption_energy_eV_per_atom": -0.2}}, "agreement_on_the_conductance_per_area": {"[10-1]": {"range_across_methods_as_percent_of_their_mean": 3, "it_is": "below the bulk's in every method"}, "[1-21]": {"range_across_methods_as_percent_of_their_mean": 3, "it_is": "below the bulk's in every method"}}, "inside_the_film": {"about": "In r²SCAN. The shares of the conductance along [10-1] weigh each state by its projections on the atoms' spheres, which favour d orbitals.", "layers": 18, "spacings_of_the_top_layers_in_the_bulk_and_here_A": [[0.767, 0.457], [0.767, 0.913], [1.534, 1.5]], "the_cover": {"atoms_per_nm2": 8.2, "height_over_the_conductor's_highest_atom_A": 0.95, "bonds_within_1.25_times_its_shortest_A": {"Co": [1.58], "Si": [1.72]}, "percent_of_the_conductance": 0.1}, "percent_of_the_conductance_by_layer_from_the_top": [["Si", 1.4], ["Co", 6.7], ["Si", 1.0], ["Si", 1.4], ["Co", 9.6], ["Si", 1.5], ["Si", 1.5], ["Co", 12.9], ["Si", 1.8], ["Si", 1.7], ["Co", 14.8], ["Si", 1.9], ["Si", 2.1], ["Co", 14.4], ["Si", 2.1], ["Si", 2.3], ["Co", 19.2], ["Si", 3.4]]}, "structure_in_r²SCAN": {"repeat_A": [[3.757, 0.0, 0.0], [1.8785, 3.2536, 0.0]], "currents'_directions": {"[10-1]": [1.0, 0.0, 0.0], "[1-21]": [0.0, -1.0, 0.0]}, "atoms_A": [["Si", 1.873, 1.081, 7.614], ["Co", -0.005, -0.004, 8.263], ["Si", 3.752, 2.165, 9.044], ["Si", -0.008, -0.006, 10.554], ["Co", 3.748, 2.163, 11.345], ["Si", 1.868, 1.078, 12.11], ["Si", 3.742, 2.159, 13.648], ["Co", 1.862, 1.074, 14.413], ["Si", -0.016, -0.01, 15.169], ["Si", 1.861, 1.073, 16.718], ["Co", -0.019, -0.012, 17.471], ["Si", 3.736, 2.156, 18.267], ["Si", -0.025, -0.016, 19.763], ["Co", 3.732, 2.154, 20.58], ["Si", 1.85, 1.067, 21.332], ["Si", 3.705, 2.138, 22.832], ["Co", 1.858, 1.072, 23.745], ["Si", -0.014, -0.009, 24.202], ["H", 1.226, 0.707, 25.151]]}, "run_times": ["r²SCAN relaxation of a bulk crystal, in VASP, 2 runs (3 atoms): 20 to 49 s each on 16 vCPUs (AMD EPYC).", "r²SCAN bands of a bulk crystal, in VASP (3 atoms): 301 s on 32 vCPUs (AMD EPYC).", "PBEsol relaxation of a bulk crystal, in VASP, 2 runs (3 atoms): 12 to 26 s each on 16 vCPUs (AMD EPYC).", "PBEsol bands of a bulk crystal, in VASP (3 atoms): 138 s on 32 vCPUs (AMD EPYC).", "RPBE relaxation of a bulk crystal, in VASP, 2 runs (3 atoms): 9 to 20 s each on 16 vCPUs (AMD EPYC).", "RPBE bands of a bulk crystal, in VASP (3 atoms): 169 s on 32 vCPUs (AMD EPYC).", "PBEsol relaxation of a film, in VASP, 9 runs (18 to 19 atoms): 125 to 2,322 s each on 16 vCPUs (AMD EPYC, Intel Xeon).", "r²SCAN relaxation of a film, in VASP, 2 runs (18 to 19 atoms): 659 to 1,637 s each on 16 vCPUs (AMD EPYC).", "r²SCAN single point of a film, in VASP, 5 runs (18 to 19 atoms): 279 to 1,818 s each on 16 vCPUs (AMD EPYC, Intel Xeon).", "r²SCAN bands of a film, in VASP, 2 runs (18 to 19 atoms): 4,270 to 11,757 s each on 16 vCPUs (AMD EPYC, Intel Xeon).", "r²SCAN single point of a bulk crystal, in VASP (3 atoms): 129 s on 16 vCPUs (AMD EPYC).", "PBEsol bands of a film, in VASP, 2 runs (18 to 19 atoms): 2,594 to 6,487 s each on 16 vCPUs (AMD EPYC).", "PBEsol single point of a bulk crystal, in VASP (3 atoms): 29 s on 16 vCPUs (AMD EPYC).", "RPBE bands of a film, in VASP, 2 runs (18 to 19 atoms): 1,855 to 5,628 s each on 16 vCPUs (Intel Xeon).", "RPBE single point of a bulk crystal, in VASP (3 atoms): 45 s on 16 vCPUs (AMD EPYC).", "r²SCAN relaxation of a molecule, in VASP, 2 runs (2 atoms): 26 to 31 s each on 16 vCPUs (AMD EPYC).", "r²SCAN single point of a molecule, in VASP (2 atoms): 12 s on 16 vCPUs (AMD EPYC).", "PBEsol single point of a film, in VASP (18 atoms): 159 s on 16 vCPUs (AMD EPYC).", "PBEsol relaxation of a molecule, in VASP, 2 runs (2 atoms): 6 to 11 s each on 16 vCPUs (AMD EPYC, Intel Xeon).", "PBEsol single point of a molecule, in VASP (2 atoms): 7 s on 16 vCPUs (AMD EPYC).", "RPBE single point of a film, in VASP (18 atoms): 190 s on 16 vCPUs (AMD EPYC).", "RPBE relaxation of a molecule, in VASP, 2 runs (2 atoms): 6 to 25 s each on 16 vCPUs (AMD EPYC).", "RPBE single point of a molecule, in VASP (2 atoms): 8 s on 16 vCPUs (AMD EPYC)."]}